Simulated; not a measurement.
{"formula": "BaLa2PdO5", "space_group": "P4/mbm", "property": "surface energy and band edges", "of": {"face": "(1 0 0)", "termination": "La, with 2 O at 1.26 Å beneath it as cut"}, "method": {"name": "r²SCAN on a slab, with HSE06 for the band edges that are marked so", "program": "dft", "known_error": "In our tests on ten faces, ionisation energies were on average 0.4 eV off in HSE06 and 0.8 in r²SCAN, and up to 1.1 and 1.7 too low (MgO), and seven faces' affinities 0.3 and 0.4 eV off on average, and up to 0.9 and 1.2; the surface energy is untested."}, "notes": ["The cut isn't flat, but goes round some atoms.", "The cut breaks 24.4 La–O (2.54 to 2.67 Å) and 9.8 Ba–O (3.02 Å) bonds per nm², for the two new faces together.", "The slab is bare and stoichiometric. A learned potential (PET-OMat) chose its cut and starting positions, from which r²SCAN relaxed it, with its middle held. A reconstruction may have been missed.", "The remaining notes are on the crystal's structure and ground state.", "In our tests on compounds of Rh, Ir, Pd, Pt or Au with oxygen or a halogen, the gap in r²SCAN was typically 30 to 50% narrower than HSE06's, which may itself be too wide."], "structure": {"cell": {"a": 6.886, "c": 5.939}, "sites": [["Ba", "2a", 0, 0, 0], ["La", "4h", 0.1747, 0.6747, 0.5], ["Pd", "2d", 0, 0.5, 0], ["O", "2b", 0, 0, 0.5], ["O", "8k", 0.3581, 0.8581, 0.2448]], "relaxed_in": "r²SCAN", "starting_structure": "a calculated one from the Open Quantum Materials Database", "slab": {"atoms": 54, "thickness_A": 20.7, "surface_cell": {"a": 5.94, "b": 6.89, "gamma": 90.0}}}, "values": {"surface_energy_J_per_m2": 1.42, "ionisation_energy_eV": 1.91, "electron_affinity_eV": -0.89, "ionisation_energy_hse06_eV": 2.58, "electron_affinity_hse06_eV": -1.7, "tensile_surface_stress_averaged_over_directions_N_per_m": 0.2, "outer_atoms_move_out_from_slab_middle_A": {"La": -0.4}}, "ground_state": {"method": "r²SCAN", "program": "dft", "energy_above_hull_meV_per_atom": 0, "magnetic_order": "none"}, "notes_on_the_results": {"notes": ["The slab's lowest empty level lies 1.5 eV below the crystal's conduction band. It isn't counted as a state of the face, since it is bound by under 0.7 eV, if at all, and so probably spreads into the vacuum.", "Another cut of this face gives 1.37 J/m²."]}, "run_times": {"this_property": ["The learned potential PET-OMat, first guess at the structure, which DFT may not use (18 atoms): 9 s on 4 vCPUs (AMD EPYC).", "The learned potential PET-OMat, screening and relaxations of candidate slabs, 3 runs (at most 128 atoms): from 1.9 min (1 face) to 5.8 min (13 faces) on 16 vCPUs (Intel Xeon), summing to 10 min.", "r²SCAN relaxation in a fixed cell, 7 runs (cell with vacuum): from 26 s (36 atoms, 9 k-points, 6 steps) to 2.1 min (90 atoms, 6 k-points, 9 steps) on 16 vCPUs (AMD EPYC), summing to 6.7 min.", "r²SCAN relaxation in a fixed cell (54 atoms, 6 k-points, cell with vacuum, 7 steps): 97 s on 4 vCPUs (AMD EPYC 9R45).", "r²SCAN single point, 11 runs: from 14 s (18 atoms, 48 k-points) to 4.4 min (54 atoms, 9 k-points, cell with vacuum) on 4 vCPUs, summing to 13 min.", "r²SCAN single point, 4 runs (cell with vacuum): from 33 s (54 atoms, 12 k-points) to 95 s (90 atoms, 12 k-points) on 16 vCPUs (AMD EPYC), summing to 3.9 min.", "r²SCAN single point with band energies, 4 runs (cell with vacuum): from 76 s (54 atoms, 12 k-points, bands at 22 k-points) to 3.2 min (90 atoms, 12 k-points, bands at 18 k-points) on 16 vCPUs (AMD EPYC), summing to 8.0 min.", "r²SCAN single point with band energies, 2 runs (18 atoms, 36 k-points, bands at 1 k-point): 11 to 12 s each on 4 vCPUs (AMD EPYC).", "HSE06 single point with band energies (18 atoms, 36 k-points, bands at 4 k-points): 34 s on 16 vCPUs (AMD EPYC).", "HSE06 single point, 4 runs (cell with vacuum): from 7.9 min (36 atoms, 6 k-points) to 1.8 h (54 atoms, 4 k-points) on 16 vCPUs (AMD EPYC), summing to 2.7 h.", "Together these used 52 vCPU-hours.", "These runs were for 4 cuts of its faces together."]}}